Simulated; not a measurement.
{"fragment": "SiICH3", "formula": "SiCH3I", "face": "C49-TiSi₂(021)", "about": "Part of a network of reactions for the thermal atomic layer deposition of TiSi2 on itself. The slab was cut from the crystal at rev-vdW-DF2's lattice (a = 3.537, b = 13.585, c = 3.572 Å), and is 8.6 Å thick, with its lowest 56% of atoms held and Si outermost. In rev-vdW-DF2 it had the lowest surface energy, by only 0.1%, of 34 endings of 9 low-index faces that aren't polar, each in its smallest cell, at chemical potentials midway between those of the film's equilibria with its two neighbouring solids. In rev-vdW-DF2's tests of this slab with Cl, CO and an adatom, a finer k-mesh than the energies' moved an energy of adsorption by up to 0.010 eV (0.7%), a wider cell (where the site was the same) by 0.01 eV (0.8%), and more held layers by 0.04 eV (3.3%), where the percentages are of those energies' mean size. By rev-vdW-DF2's static energies this ending would take up more Si even at the film's Si-poor limit, so a lone fragment here binds to a face that would probably be partly covered. The solid TiSi2 of a cycle's reactions is the usual form, against which this one's static energy is -0.015 eV an atom in rev-vdW-DF2. The film is taken to be this form of the crystal, though it may grow in another, or be amorphous.", "method": "Plane-wave PAW DFT. rev-vdW-DF2 made the structures and vibrations, from starts that learned potentials proposed, and r²SCAN+rVV10, optB88-vdW and RPBE are single points on those structures. optB88-vdW is close kin to rev-vdW-DF2, so their agreement shows little, and RPBE has no dispersion, so it binds large fragments too weakly. A star marks what is adsorbed. Each fragment is alone in its cell on a clean face, where a film that grows is crowded and rough. Energies are electronic, with no zero-point energy unless they say so. The slab is Ti30Si60, with its lowest 50 atoms held, in a cell of 1.36 nm² by 25 Å, with a dipole correction. Its k-mesh is 2×2 shifted for structures and 3×3 for energies, which are extrapolated from a Gaussian smearing of 0.2 eV. Each energy had a search for lower electronic states. rev-vdW-DF2's also tested for a magnet, and the other methods have spin only where it found one. Free molecules and solids were relaxed in rev-vdW-DF2 too, in cells and meshes of their own, and each method has one cutoff for them and the slab. Atoms count as bonded within 1.22 times the sum of their covalent radii plus 0.1 Å, and hollows of different stacking aren't told apart. Wavenumbers are with the slab held still, so by the reduced mass the stretch of a bond to one of its atoms is too low, by up to about half where that atom is much the lighter.", "search": "The learned potential PET-MAD relaxed 112 starts, which were made by docking it at random sites. It then tried 64 changes to the lowest. Another learned potential relaxed 144 more starts. DFT relaxed 5 of the proposed structures.", "known_errors": ["Against 9 binding energies of H, O and small molecules on Ru, Rh and Ir, derived from measurements, the mean absolute error was 0.33 eV (29% of the mean size) in rev-vdW-DF2, 0.49 (43%) in r²SCAN+rVV10, 0.33 (29%) in optB88-vdW and 0.29 (25%) in RPBE. In rev-vdW-DF2, all of them were too strong. RPBE's error is mostly that of NH₃ and two alkanes, which it binds too weakly or not at all. In rev-vdW-DF2, 7 differences between them of over 0.2 eV (0.61 on average) were 25% off, and 100% had the right sign. So rev-vdW-DF2 missed our pass mark (0.2 eV and 25%, with differences under 50% off and 85% right in sign). Trends between faces are barely tested. No measured case had a halogen, a precursor or a large ligand, or was on Mo or a compound.", "A random 75 early fragments were searched again, about three times as hard and from another seed. In rev-vdW-DF2 that found a state over 0.1 eV lower (3% of a mean formation energy) in 6 of them, by at most 0.8 eV. The larger ones among them had had about 50 to 65 starts on PET-MAD, where later ones have 112."], "first_starts_that_became_something_else_on_PET-MAD": {"SiCH3* + I*": 31}, "formation_energy_eV": {"reaction": "CH4(g) + SiH4(g) + HI(g) → SiICH3* + 3 H2(g)", "rev-vdW-DF2": -1.4, "r²SCAN+rVV10": -1.48, "optB88-vdW": -1.37, "RPBE": -0.56, "range": "0.92 eV, 77% of their mean size (0.11 eV without RPBE)", "signs": "agree"}, "in_rev-vdW-DF2": {"bonded": "Si to 2 Si", "bonds_to_the_slab_Å": {"Si5–Si(s)": [2.4, 2.4]}, "own_bonds_Å": {"C1–H2": 1.1, "C1–H3": 1.1, "C1–H4": 1.1, "C1–Si5": 1.89, "Si5–I6": 2.55}, "bader_charge_e": -0.01, "bader_charges_e": {"C1": -0.71, "H2": 0.02, "H3": 0.03, "H4": 0.03, "Si5": 1.07, "I6": -0.46}, "work_function_eV": {"clean": 4.95, "with_it": 4.73}, "largest_move_of_a_slab_atom_Å": 0.11, "wavenumbers_cm-1": "23 39 63 90 145 170 205 258 304 664 748 766 1209 1387 1392 2940 3026 3033", "poses_and_their_eV_above_it_on_the_structures_mesh": [["Si to 2 Si", 0.0], ["Si to 1 Si and 1 Ti; I to 1 Si and 1 Ti", 0.02], ["Si to 2 Si and 1 Ti", 0.08], ["Si to 2 Si and 1 Ti", 0.27]], "structure_Å": "C1 0.00 0.00 2.67; H2 0.66 0.75 2.21; H3 -0.75 0.50 3.30; H4 0.60 -0.68 3.30; Si5 -0.88 -1.00 1.34; I6 -2.26 -2.57 2.80; Si(s) 0.34 -2.24 -0.32; Si(s) -2.27 0.03 -0.32"}, "doubts": ["Some of these results are doubtful; see the notes after them."], "notes_on_the_results": {"doubts": ["In DFT 1 of its 5 starts didn't stay whole, and the lowest of those became SiCH3* + I*, so this minimum may be a high and short-lived one, whose energy is no guide to how strongly the face binds it."]}, "run_times": ["a search for a fragment's poses with the learned potential PET-MAD (96 atoms): 500 s on 16 vCPUs (AMD EPYC).", "relaxations with a learned potential, and not DFT (96 atoms): 25 s on one shared H100.", "rev-vdW-DF2 relaxation of a slab, 6 runs (90 to 96 atoms): 52 to 411 s each on 16 vCPUs (AMD EPYC, Intel Xeon).", "rev-vdW-DF2 single point on a slab, with a search for lower electronic states, 4 runs (90 to 96 atoms): 31 to 286 s each on 16 vCPUs (AMD EPYC, Intel Xeon).", "r²SCAN+rVV10 single point on a slab, with a search for lower electronic states, 2 runs (90 to 96 atoms): 119 to 126 s each on 16 vCPUs (AMD EPYC).", "optB88-vdW single point on a slab, with a search for lower electronic states, 2 runs (90 to 96 atoms): 33 to 51 s each on 16 vCPUs (AMD EPYC).", "RPBE single point on a slab, with a search for lower electronic states, 2 runs (90 to 96 atoms): 44 to 100 s each on 16 vCPUs (AMD EPYC, Intel Xeon).", "rev-vdW-DF2 force constants of an adsorbate by finite differences in the DFT code (96 atoms): 558 s on 16 vCPUs (AMD EPYC)."]}